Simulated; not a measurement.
{"series": "Si adatoms on faces of Pd", "what_changes": "the face", "about": "These values are gathered from the members' own records, and the series may have further members that aren't given here. A pair of members is compared in the methods that have both. The methods disagree on it if two put it in opposite orders, each by more than any stated margin, and it's otherwise too close to tell if one is within that margin. Signs are counted likewise. A percentage is null where the mean size is within the margin. Agreement between methods doesn't show that they're right.", "quantities": [{"quantity": "barrier for hopping, in the easiest direction, in eV"}, {"quantity": "adsorption energy, in eV", "methods_and_checks": ["Plane-wave PAW in the DFT code. Sites and paths were searched on a learned potential that was corrected to each member's first method, and were converged in every semilocal one, while any hybrid's values are single points. An adsorption energy is from the clean slab and the free atom, and is negative where the atom binds. Against 26 measured adsorption energies of metal atoms, nearly all on metals, r²SCAN+rVV10's median error is 26% (0.53 eV; always guessing the measured median gives 15%), and it binds too strongly in 21. That misses our mark of 10%."], "members": [{"member": "Pd(100)", "note": "Its own record lists a doubt."}, {"member": "Pd(111)", "note": "Its own record lists a doubt."}], "agreement": {"margin": 0.02, "all methods": {"on_each_member's_sign": {"agree": 2, "disagree": 0}, "on_each_pair's_order": {"agree": 1, "disagree": 0}}}}]}